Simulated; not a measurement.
{"formula": "AuIrS2", "space_group": "C2/c", "property": "spin–orbit splittings at the band edges", "method": {"name": "r²SCAN with spin–orbit coupling", "program": "dft", "known_error": "In our tests on 11 semiconductors with no atom heavier than tellurium, r²SCAN's split-off energies were typically 5% under the measured ones (in Carrier and Wei, arXiv:cond-mat/0403409), while its gaps are usually too narrow, and its spin splittings have had only one test against measurement (Sakano et al., arXiv:1205.3005)."}, "notes": ["The bands, and so the gap, were made self-consistent with spin–orbit coupling, with no atom moved.", "The crystal has an inversion, which with time reversal keeps every level twofold, so no band's spins are split.", "Coordinates of k are in the reciprocal axes of the conventional cell."], "structure": {"cell": {"a": 14.02, "b": 3.579, "c": 6.227, "beta": 107.12}, "sites": [["Au", "4a", 0, 0, 0], ["Ir", "4c", 0.25, 0.25, 0], ["S", "8f", 0.1629, 0.2378, 0.611]], "relaxed_in": "r²SCAN", "starting_structure": "a calculated one from the Alexandria database"}, "values": {"r²SCAN_gap_without_the_coupling_eV": 0.76, "r²SCAN_gap_with_the_coupling_eV": 0.79, "valence_top_at": "near k = (0.01, 0.47, 0)", "conduction_bottom_at": "near k = (0.14, 0, −0.35)", "valence_spin_splitting_meV": 0, "valence_spin_splitting_coefficient_α_eV_Å": 0, "conduction_spin_splitting_meV": 0, "conduction_spin_splitting_coefficient_α_eV_Å": 0}, "ground_state": {"method": "r²SCAN", "program": "dft", "energy_above_hull_meV_per_atom": 80, "magnetic_order": "none"}, "notes_on_the_results": {"notes": ["Without the coupling, neither edge is a threefold level that lies clear of the other bands, so no split-off energy is given.", "The remaining notes are on the crystal's structure and ground state.", "The crystal lies 80 meV per atom above another structure of this formula, one from OQMD in space group R-3m.", "At its size, the gap in r²SCAN is typically 20 to 40% too narrow, by our tests, and can be under half the real one."]}, "run_times": {"this_property": ["r²SCAN+SOC single point with band energies (8 atoms, 120 k-points, with a search for the band edges over many further k-points): 14 s on 16 vCPUs (Intel Xeon)."]}}